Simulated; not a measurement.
{"formula": "BaAg6Sn6", "space_group": "Immm", "property": "relaxed structure and formation energy", "method": {"name": "r²SCAN", "program": "dft", "known_error": "On alloys and other crystals with few anions or none in our tests, it missed measured formation enthalpies by 0.05 eV per atom and volumes by 1.5% on average. Its competing phases and elements may have used any of our builds. Put on one zero, their energies agreed within 0.13 meV per atom in nine of ten, but about one magnetic run in fifty ended in another state."}, "notes": ["A learned potential took the relaxation's first steps, and DFT finished it. No distortion of lower symmetry was looked for, except any that an order of spins or orbitals brings, so the crystal may be unstable against one.", "The values with spin–orbit coupling rest on a further run, with no atom moved. All the others leave it out.", "The hull is built from a list of measured and predicted phases of these elements, in the same method. Most of those were relaxed by a learned potential and then loosely by DFT, which in a few left the potential's cell as it was.", "In our tests the cohesive energies of 22 transition metals missed by 0.4 eV per atom on average, and a compound carries its elements' errors in proportion.", "The states at the Fermi level are averaged over about 0.1 eV.", "A label such as Ag1 counts that element's sites, in the structure's order.", "The formation energy is relative to bcc Ba, fcc Ag and grey Sn.", "Our list of phases has no other structure of this formula, so none was compared.", "r²SCAN puts grey tin, the reference for Sn, about 0.1 eV per atom too far below white tin, the metal (against the real difference in Mehl et al., arXiv:2010.07168). So a metal's formation energy can be about 0.1 eV too high for each Sn atom, as our fit to measured intermetallics also finds, with a wide scatter. That changes its energy above the hull only where elemental Sn is a competing phase."], "structure": {"cell": {"a": 6.043, "b": 9.708, "c": 10.209}, "sites": [["Ba", "2a", 0, 0, 0], ["Ag", "4h", 0, 0.2608, 0.5], ["Ag", "8k", 0.25, 0.25, 0.25], ["Sn", "4g", 0, 0.3503, 0], ["Sn", "4i", 0, 0, 0.3461], ["Sn", "4j", 0.5, 0, 0.1814]], "relaxed_in": "r²SCAN", "before_relaxation": {"source": "a calculated one from the Alexandria database", "space_group": "Immm", "cell": {"a": 5.97, "b": 9.891, "c": 10.414}, "sites": [["Ba", "2a", 0, 0, 0], ["Ag", "4h", 0, 0.2641, 0.5], ["Ag", "8k", 0.25, 0.25, 0.25], ["Sn", "4g", 0, 0.3502, 0], ["Sn", "4i", 0, 0, 0.3468], ["Sn", "4j", 0.5, 0, 0.1836]]}}, "values": {"formation_energy_eV_per_atom": -0.087, "energy_above_hull_meV_per_atom": 83, "cohesive_energy_eV_per_atom": 3.07, "band_gap_eV": 0.0, "states_at_fermi_level_per_eV_per_atom": 0.32, "unenhanced_sommerfeld_coefficient_mJ_per_K2_per_mol_of_atoms": 0.76, "density_g_per_cm3": 8.3, "volume_Å3_per_atom": 23.04, "magnetic_order": "none", "formation_energy_with_spin_orbit_eV_per_atom": -0.085, "band_gap_with_spin_orbit_eV": 0.0, "states_at_fermi_level_with_spin_orbit_per_eV_per_atom": 0.32, "dimensions_of_bonding": 3, "is_polar": false, "nearest_neighbours_Å": {"Sn–Sn": 2.91, "Ag–Sn": 2.94, "Ag–Ag": 2.97, "Ba–Sn": 3.4}, "neighbours": {"Ba": "8 Sn (2 at 3.40, 2 at 3.53 and 4 at 3.54 Å) and 12 Ag (4 at 3.81 and 8 at 3.83 Å)", "Ag1": "4 Ag at 2.97 Å, 6 Sn (2 at 2.97, 2 at 2.98 and 2 at 3.21 Å) and 2 Ba at 3.81 Å [distorted icosahedron]", "Ag2": "6 Sn (2 at 2.94, 2 at 3.02 and 2 at 3.12 Å), 4 Ag (2 at 2.97 and 2 at 3.02 Å) and 2 Ba at 3.83 Å", "Sn1": "3 Sn (1 at 2.91 and 2 at 3.56 Å), 6 Ag (4 at 3.12 and 2 at 3.21 Å) and 1 Ba at 3.40 Å", "Sn2": "6 Ag (2 at 2.98 and 4 at 3.02 Å), 3 Sn (1 at 3.14 and 2 at 3.46 Å) and 1 Ba at 3.53 Å", "Sn3": "6 Ag (4 at 2.94 and 2 at 2.97 Å), 4 Sn (2 at 3.46 and 2 at 3.56 Å) and 2 Ba at 3.54 Å"}, "lowest_mixture_of_other_formulas": [{"formula": "BaAgSn3", "space_group": "I4mm", "share_of_atoms": 0.385, "formation_energy_eV_per_atom": -0.442, "structure_is_by_analogy": true}, {"formula": "Ag", "share_of_atoms": 0.385}, {"formula": "Sn", "share_of_atoms": 0.231}], "energy_above_that_mixture_meV_per_atom": 83}, "notes_on_the_results": {"notes": ["The relaxed crystal is itself among the listed phases, one from Alexandria.", "No lower state came from starting with parallel spins."]}, "run_times": {"relaxation_and_ground_state": ["The learned potential PET-MAD, first guess at the structure, which DFT may not use (13 atoms): 14 s on 4 vCPUs (AMD EPYC).", "r²SCAN single point, 4 runs (13 atoms): from 19 s (108 k-points, spin-polarised, light settings) to 38 s (32 k-points, spin-polarised) on 4 vCPUs, summing to 1.8 min.", "r²SCAN single point (13 atoms, 320 k-points): 20 s on 16 vCPUs (Intel Xeon).", "r²SCAN relaxation (13 atoms, 144 k-points, 5 steps): 11 s on 16 vCPUs (Intel Xeon).", "r²SCAN single point with band energies (13 atoms, 160 k-points, bands at 136 k-points): 12 s on 16 vCPUs (AMD EPYC).", "r²SCAN single point with density of states (13 atoms, 75 k-points, 600-point k-mesh for the density of states): 10 s on 16 vCPUs (AMD EPYC).", "r²SCAN+SOC single point with density of states (13 atoms, 75 k-points, 600-point k-mesh for the density of states): 92 s on 16 vCPUs (Intel Xeon).", "Together these used 47 vCPU-minutes."]}}